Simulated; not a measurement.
{"material": "Sn(100) on Mo-ended Mo₃Si(110) (A15 structure)", "family": "metal films on silicides and a germanide", "design": {"metal": "Sn(100)", "substrate": "Mo3Si(110):Mo"}, "interface": "Sn(100) on Mo-ended Mo₃Si(110) (A15 structure)", "metal_structure": "β-tin", "model": "A clean film on a clean face, at 0 K. It is strained to a common cell with at least six of its atoms to a layer, and never to a smaller one or a multiple of that, even where the two lattices match, so it usually meets the face at many different sites. The work of adhesion is the work to part them, or twice the metal's surface energy if that is less. The contact angle follows from it by the Young–Dupré equation.", "method": "r²SCAN+rVV10 with PAW at 450 eV, in the DFT code. The learned potential PET-MAD searched for the face's reconstruction and the film's placing, and DFT relaxed the lowest that it found, with the ceramic's lower half held and the film's outer layers rigid. There is no dipole correction. Each material's crystal and surface energy, and an insulator's band edges, were calculated once beforehand, and aren't among this design's timed runs.", "check_against_measurements": {"summary": "No measurement of wetting was found for these crystals, so the values are unchecked. On insulating oxides and halides, the same method's changes were 0.73 J/m² off, against 0.84 for predicting none.", "properties": {}}, "known_limit": "The work to part is the strained film's, while the metal's surface energy is the unstrained one. The contact angle, the cap on the work of adhesion and any interface energy therefore mix the two, and may be biased where the strain changes the film's area by over 5%, as it does in this cell. The size of that bias wasn't calculated.", "warnings": ["This face's ending names its highest atoms, or an ionic crystal's highest cation, which needn't make up its whole outer plane.", "To fit the cell, the film is strained by over 7% in one direction, far more than a thick film would hold. The work to part is that strained film's, while the metal's surface energy, which sets the contact angle and caps the work of adhesion, is the unstrained one."], "caution": "Some of these results are doubtful; see the notes after them.", "work_of_adhesion_J_per_m2": 1.19, "work_to_part_J_per_m2": 3.36, "work_to_part_before_sides_relax_J_per_m2": 4.26, "work_to_part_by_PET_MAD_J_per_m2": 2.97, "given_back_as_sides_relax_J_per_m2": {"film": 0.73, "ceramic": 0.16}, "contact_angle_degrees": 0, "metal_surface_energy_J_per_m2": 0.59, "ceramic_surface_energy_mean_of_both_faces_J_per_m2": 3.19, "first_layer_above_highest_ceramic_atom_angstrom": 1.73, "first_layer_to_nearest_ceramic_atom": {"Sn–Mo": {"least_angstrom": 2.78, "mean_angstrom": 2.84, "film_atoms": 10, "film_atoms_near_the_least": 10, "near_means_within_angstrom": 0.35}, "Sn–Si": {"least_angstrom": 4.36, "mean_angstrom": 4.86, "film_atoms": 10, "film_atoms_near_the_least": 6, "near_means_within_angstrom": 0.35}}, "in_the_top_angstrom_of_a_cell_of_the_bare_face": "4 Mo", "area_angstrom2": 100.8, "film_principal_strains": [0.0754, 0.0126], "angle_as_laid_between_film_shortest_in_plane_bond_and_face_shortest_repeat_degrees": 47.7, "k_mesh": [4, 2, 1], "crystals": ["Mo₃Si is indexed in Pm-3n, with a = 4.874 Å, as DFT relaxed it. It started from the Crystallography Open Database's entry 1539541, which PET-MAD relaxed first."], "structure_relaxed_by_PET_MAD": {"cell_angstrom": [[6.893, 0.0, 0.0], [0.0, 14.622, 0.0], [0.0, 0.0, 30.865]], "elements": ["Mo", "Mo", "Mo", "Mo", "Mo", "Mo", "Mo", "Mo", "Mo", "Mo", "Mo", "Mo", "Mo", "Mo", "Mo", "Mo", "Mo", "Mo", "Si", "Si", "Si", "Si", "Si", "Si", "Mo", "Mo", "Mo", "Mo", "Mo", "Mo", "Mo", "Mo", "Mo", "Mo", "Mo", "Mo", "Mo", "Mo", "Mo", "Mo", "Mo", "Mo", "Si", "Si", "Si", "Si", "Si", "Si", "Mo", "Mo", "Mo", "Mo", "Mo", "Mo", "Mo", "Mo", "Mo", "Mo", "Mo", "Mo", "Mo", "Mo", "Mo", "Mo", "Mo", "Mo", "Si", "Si", "Si", "Si", "Si", "Si", "Sn", "Sn", "Sn", "Sn", "Sn", "Sn", "Sn", "Sn", "Sn", "Sn", "Sn", "Sn", "Sn", "Sn", "Sn", "Sn", "Sn", "Sn", "Sn", "Sn", "Sn", "Sn", "Sn", "Sn", "Sn", "Sn", "Sn", "Sn", "Sn", "Sn", "Sn", "Sn", "Sn", "Sn", "Sn", "Sn", "Sn", "Sn", "Sn", "Sn"], "positions_angstrom": [[4.165, 7.266, 14.786], [4.139, 2.434, 14.827], [4.175, 12.174, 14.764], [6.164, 9.757, 14.806], [6.16, 4.93, 14.812], [6.156, 14.586, 14.841], [1.757, 8.533, 13.756], [1.682, 3.638, 13.762], [1.741, 13.403, 13.771], [1.707, 6.087, 13.753], [1.706, 1.21, 13.805], [1.758, 10.965, 13.775], [5.988, 7.311, 13.131], [5.97, 2.433, 13.125], [5.996, 12.185, 13.127], [4.361, 9.74, 13.106], [4.347, 4.861, 13.141], [4.351, 0.0, 13.135], [6.885, 9.752, 12.188], [6.851, 4.874, 12.183], [6.867, 14.625, 12.196], [3.479, 7.298, 12.177], [3.456, 2.431, 12.192], [3.484, 12.188, 12.173], [0.852, 7.311, 11.312], [0.843, 2.432, 11.322], [0.859, 12.188, 11.318], [2.601, 9.747, 11.309], [2.589, 4.863, 11.314], [2.592, 0.003, 11.323], [5.176, 8.528, 10.48], [5.164, 3.652, 10.481], [5.174, 13.404, 10.481], [5.169, 6.089, 10.485], [5.167, 1.216, 10.481], [5.178, 10.965, 10.482], [2.585, 7.311, 9.588], [2.585, 2.437, 9.588], [2.585, 12.185, 9.588], [0.862, 9.748, 9.588], [0.862, 4.874, 9.588], [0.862, 0.0, 9.588], [3.446, 9.748, 8.712], [3.446, 4.874, 8.712], [3.446, 0.0, 8.712], [0.001, 7.311, 8.712], [0.001, 2.437, 8.712], [0.001, 12.185, 8.712], [4.4, 7.311, 7.866], [4.4, 2.437, 7.866], [4.4, 12.186, 7.866], [5.939, 9.748, 7.866], [5.939, 4.874, 7.866], [5.939, 0.0, 7.866], [1.723, 8.53, 7.016], [1.723, 3.656, 7.016], [1.723, 13.404, 7.016], [1.724, 6.092, 7.016], [1.724, 1.218, 7.016], [1.724, 10.967, 7.016], [6.116, 7.31, 6.063], [6.116, 2.436, 6.063], [6.116, 12.185, 6.063], [4.223, 9.748, 6.063], [4.223, 4.874, 6.063], [4.223, 0.0, 6.063], [6.809, 9.748, 5.5], [6.809, 4.874, 5.5], [6.809, 14.622, 5.5], [3.53, 7.311, 5.5], [3.53, 2.437, 5.5], [3.53, 12.186, 5.5], [3.02, 4.814, 15.901], [4.303, 2.597, 17.69], [0.414, 7.42, 15.93], [5.826, 10.127, 17.532], [5.849, 14.214, 17.641], [5.116, 6.152, 17.322], [6.996, 2.457, 15.912], [3.261, 9.713, 15.929], [0.344, 12.176, 15.904], [3.24, 14.589, 15.936], [5.896, 4.275, 19.57], [0.26, 1.371, 19.602], [4.073, 7.545, 19.72], [2.61, 10.004, 18.865], [1.274, 12.629, 19.438], [2.07, 3.738, 19.475], [3.193, 14.966, 19.479], [1.429, 6.518, 18.666], [6.838, 8.709, 19.906], [4.775, 12.174, 19.506], [1.964, 4.12, 22.431], [3.342, 1.196, 22.431], [0.585, 7.045, 22.431], [6.1, 9.969, 22.431], [4.721, 12.894, 22.431], [4.376, 6.314, 22.431], [5.755, 3.389, 22.431], [2.998, 9.238, 22.431], [1.619, 12.162, 22.431], [0.24, 15.087, 22.431], [5.41, 4.12, 25.365], [-0.104, 1.196, 25.365], [4.032, 7.045, 25.365], [2.653, 9.969, 25.365], [1.274, 12.894, 25.365], [2.308, 3.389, 25.365], [3.687, 15.087, 25.365], [0.93, 6.314, 25.365], [6.444, 9.238, 25.365], [5.066, 12.163, 25.365]]}, "structure_relaxed_by_DFT": {"cell_angstrom": [[6.893, 0.0, 0.0], [0.0, 14.622, 0.0], [0.0, 0.0, 30.865]], "elements": ["Mo", "Mo", "Mo", "Mo", "Mo", "Mo", "Mo", "Mo", "Mo", "Mo", "Mo", "Mo", "Mo", "Mo", "Mo", "Mo", "Mo", "Mo", "Si", "Si", "Si", "Si", "Si", "Si", "Mo", "Mo", "Mo", "Mo", "Mo", "Mo", "Mo", "Mo", "Mo", "Mo", "Mo", "Mo", "Mo", "Mo", "Mo", "Mo", "Mo", "Mo", "Si", "Si", "Si", "Si", "Si", "Si", "Mo", "Mo", "Mo", "Mo", "Mo", "Mo", "Mo", "Mo", "Mo", "Mo", "Mo", "Mo", "Mo", "Mo", "Mo", "Mo", "Mo", "Mo", "Si", "Si", "Si", "Si", "Si", "Si", "Sn", "Sn", "Sn", "Sn", "Sn", "Sn", "Sn", "Sn", "Sn", "Sn", "Sn", "Sn", "Sn", "Sn", "Sn", "Sn", "Sn", "Sn", "Sn", "Sn", "Sn", "Sn", "Sn", "Sn", "Sn", "Sn", "Sn", "Sn", "Sn", "Sn", "Sn", "Sn", "Sn", "Sn", "Sn", "Sn", "Sn", "Sn", "Sn", "Sn"], "positions_angstrom": [[4.241, 7.303, 14.747], [4.129, 2.437, 14.78], [4.236, 12.177, 14.718], [6.124, 9.771, 14.771], [6.106, 4.932, 14.762], [6.11, 14.601, 14.801], [1.762, 8.545, 13.745], [1.67, 3.646, 13.756], [1.735, 13.417, 13.76], [1.702, 6.098, 13.731], [1.696, 1.218, 13.794], [1.76, 10.969, 13.764], [5.991, 7.323, 13.068], [5.953, 2.438, 13.077], [6.001, 12.186, 13.077], [4.372, 9.75, 13.058], [4.347, 4.875, 13.088], [4.352, 0.008, 13.087], [6.892, 9.754, 12.17], [6.85, 4.87, 12.157], [6.863, 14.635, 12.173], [3.472, 7.304, 12.152], [3.446, 2.436, 12.164], [3.475, 12.192, 12.156], [0.845, 7.314, 11.274], [0.834, 2.434, 11.287], [0.853, 12.192, 11.283], [2.608, 9.752, 11.276], [2.596, 4.866, 11.282], [2.596, 0.005, 11.291], [5.172, 8.535, 10.455], [5.165, 3.655, 10.456], [5.169, 13.409, 10.464], [5.17, 6.096, 10.462], [5.164, 1.22, 10.453], [5.175, 10.968, 10.461], [2.585, 7.311, 9.588], [2.585, 2.437, 9.588], [2.585, 12.185, 9.588], [0.862, 9.748, 9.588], [0.862, 4.874, 9.588], [0.862, 0.0, 9.588], [3.446, 9.748, 8.712], [3.446, 4.874, 8.712], [3.446, 0.0, 8.712], [0.001, 7.311, 8.712], [0.001, 2.437, 8.712], [0.001, 12.185, 8.712], [4.4, 7.311, 7.866], [4.4, 2.437, 7.866], [4.4, 12.186, 7.866], [5.939, 9.748, 7.866], [5.939, 4.874, 7.866], [5.939, 0.0, 7.866], [1.723, 8.53, 7.016], [1.723, 3.656, 7.016], [1.723, 13.404, 7.016], [1.724, 6.092, 7.016], [1.724, 1.218, 7.016], [1.724, 10.967, 7.016], [6.116, 7.31, 6.063], [6.116, 2.436, 6.063], [6.116, 12.185, 6.063], [4.223, 9.748, 6.063], [4.223, 4.874, 6.063], [4.223, 0.0, 6.063], [6.809, 9.748, 5.5], [6.809, 4.874, 5.5], [6.809, 14.622, 5.5], [3.53, 7.311, 5.5], [3.53, 2.437, 5.5], [3.53, 12.186, 5.5], [3.112, 4.852, 15.816], [4.082, 2.548, 17.663], [0.318, 7.409, 15.836], [5.889, 10.133, 17.533], [5.886, 14.293, 17.601], [5.106, 6.156, 17.354], [6.908, 2.473, 15.866], [3.299, 9.717, 15.888], [0.284, 12.198, 15.849], [3.268, 14.584, 15.893], [5.823, 4.161, 19.456], [0.298, 1.354, 19.559], [4.107, 7.693, 19.713], [2.682, 10.134, 18.788], [1.07, 12.582, 19.345], [2.012, 3.78, 19.424], [3.169, 14.795, 19.338], [1.624, 6.514, 18.419], [6.971, 8.613, 19.866], [4.9, 12.181, 19.485], [1.976, 4.095, 22.361], [3.354, 1.171, 22.361], [0.597, 7.02, 22.361], [6.112, 9.944, 22.361], [4.733, 12.869, 22.361], [4.388, 6.289, 22.361], [5.767, 3.364, 22.361], [3.01, 9.213, 22.361], [1.631, 12.138, 22.361], [0.253, 15.062, 22.361], [5.422, 4.095, 25.295], [-0.092, 1.171, 25.295], [4.044, 7.02, 25.295], [2.665, 9.944, 25.295], [1.287, 12.869, 25.295], [2.321, 3.364, 25.295], [3.699, 15.062, 25.295], [0.942, 6.289, 25.295], [6.456, 9.213, 25.295], [5.078, 12.138, 25.295]]}, "work_of_adhesion_is_capped": "The calculated work to part is larger than the metal's own work of cohesion, so the work of adhesion is the latter. The work to part is the interface's, and a margin of under about 0.1 J/m² doesn't settle which would break first.", "notes_on_the_results": {"warnings": ["The first layer's atoms have moved sideways against one another by 1.3 Å in rms, so that layer has turned or rearranged under the rest of the film, and the results are for that structure. In PET-MAD this placing takes 2.97 J/m² to part, against a median of 2.84 for all 16.", "Relaxed from where they part, the two sides would give 3.49 J/m². The work to part is less, since a side lies lower when it's relaxed as it was first made."]}, "run_times": ["search of a film's placings with PET-MAD (112 atoms): 119 s on 16 vCPUs (Intel Xeon).", "r²SCAN+rVV10 relaxation of a slab, 6 runs (40 to 112 atoms): 38 to 1,104 s each on 16 vCPUs (AMD EPYC, Intel Xeon)."]}